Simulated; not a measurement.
{"material": "Pt(111) on HfO₂(001) (tetragonal zirconia structure)", "family": "metal films on oxides and halides", "design": {"metal": "Pt(111)", "substrate": "t-HfO2(001)"}, "interface": "Pt(111) on HfO₂(001) (tetragonal zirconia structure)", "metal_structure": "fcc", "model": "A clean film on a clean face, at 0 K. It is strained to a common cell with at least six of its atoms to a layer, and never to a smaller one or a multiple of that, even where the two lattices match, so it usually meets the face at many different sites. The work of adhesion is the work to part them, or twice the metal's surface energy if that is less. The contact angle follows from it by the Young–Dupré equation.", "method": "r²SCAN+rVV10 with PAW at 450 eV, in the DFT code. The learned potential PET-MAD searched for the face's reconstruction and the film's placing, and DFT relaxed the lowest that it found, with the ceramic's lower half held and the film's outer layers rigid. There is no dipole correction. Each material's crystal and surface energy, and an insulator's band edges, were calculated once beforehand, and aren't among this design's timed runs.", "check_against_measurements": {"summary": "The work of adhesion was compared with published wetting, mostly read at second hand (Harding 1970, Ogino 1973, Li 1992, Gladkikh 2015, and others). Nearly all is of liquid drops, whose works were divided by 0.78, the median ratio of the liquids' measured tensions to the calculated surface energies. On 46 pairs, changes were 0.73 J/m² off, against 0.84 for predicting none, but changes of substrate alone were no better than predicting none, and Fe, Co and Ni on silica came out about 1 J/m² too low. So the least change is supported only for a change of metal. A single contact angle, fitted to all pairs, does better, at 0.60. Pairs that reacted in the laboratory were left out, though some are allowed here, such as Ti on MgO. The angle was not scored, and the height and the barrier are unchecked. Three pairs that were found later, on Y₂O₃ and BaTiO₃, were missed by 0.4 to 0.6 J/m², and leave those figures nearly as they are. Only 16 of the listed crystals were compared, so the rest are unchecked, as are films of Sb, Bi and compounds.", "properties": {"work of adhesion": {"bar": "missed, with an error in a change of 0.73 J/m² where at most 0.45 was allowed, and 73% of signs right where 80% were needed", "least_change_taken_as_resolved": "0.8 J/m²"}}, "failed": {"a work of adhesion's change between two substrates": "an error in a change of 0.68 J/m², against a bar of 0.45 and 0.60 for predicting no change"}}, "known_limit": "The work to part is the strained film's, while the metal's surface energy is the unstrained one. The contact angle, the cap on the work of adhesion and any interface energy therefore mix the two, and may be biased where the strain changes the film's area by over 5%, as it does in this cell. The size of that bias wasn't calculated.", "work_of_adhesion_J_per_m2": 1.38, "work_to_part_J_per_m2": 1.38, "work_to_part_before_sides_relax_J_per_m2": 1.92, "work_to_part_by_PET_MAD_J_per_m2": 0.89, "given_back_as_sides_relax_J_per_m2": {"film": 0.04, "ceramic": 0.5}, "contact_angle_degrees": 110, "metal_surface_energy_J_per_m2": 2.1, "ceramic_surface_energy_mean_of_both_faces_J_per_m2": 1.74, "first_layer_above_highest_ceramic_atom_angstrom": 2.02, "first_layer_to_nearest_ceramic_atom": {"Pt–O": {"least_angstrom": 2.07, "mean_angstrom": 2.53, "film_atoms": 9, "film_atoms_near_the_least": 5, "near_means_within_angstrom": 0.35}, "Pt–Hf": {"least_angstrom": 2.84, "mean_angstrom": 3.18, "film_atoms": 9, "film_atoms_near_the_least": 4, "near_means_within_angstrom": 0.35}}, "in_the_top_angstrom_of_a_cell_of_the_bare_face": "1 O and 1 Hf", "area_angstrom2": 63.7, "film_principal_strains": [0.0497, 0.01], "angle_as_laid_between_film_shortest_in_plane_bond_and_face_shortest_repeat_degrees": 15.9, "k_mesh": [5, 2, 1], "electron_barrier_with_HSE06_edges_eV": 2.58, "ceramic_HSE06_gap_on_its_mesh_eV": 6.36, "barrier_range_over_the_middle_atoms_eV": 0.43, "barrier_definition": "The bulk's HSE06 conduction edge, lined up on the electrostatic potential at the slab's middle atoms, less the slab's r²SCAN+rVV10 Fermi level. The range is the span of those atoms' line-ups. That span is between single sites of a thin, relaxed slab, and isn't the mean's error. In 173 test designs the innermost atoms alone moved the mean by at most about 0.25 eV.", "bulk_HSE06_and_r2SCAN_edges_seconds_on_16_CPUs": 11, "structure_relaxed_by_PET_MAD": {"cell_angstrom": [[3.569, 3.569, 0.0], [-7.137, 10.706, 0.0], [0.0, 0.0, 29.488]], "elements": ["O", "O", "O", "O", "O", "Hf", "Hf", "Hf", "Hf", "Hf", "O", "O", "O", "O", "O", "O", "O", "O", "O", "O", "Hf", "Hf", "Hf", "Hf", "Hf", "O", "O", "O", "O", "O", "O", "O", "O", "O", "O", "Hf", "Hf", "Hf", "Hf", "Hf", "O", "O", "O", "O", "O", "O", "O", "O", "O", "O", "Hf", "Hf", "Hf", "Hf", "Hf", "O", "O", "O", "O", "O", "Pt", "Pt", "Pt", "Pt", "Pt", "Pt", "Pt", "Pt", "Pt", "Pt", "Pt", "Pt", "Pt", "Pt", "Pt", "Pt", "Pt", "Pt", "Pt", "Pt", "Pt", "Pt", "Pt", "Pt", "Pt", "Pt", "Pt", "Pt", "Pt", "Pt", "Pt", "Pt", "Pt", "Pt", "Pt", "Pt"], "positions_angstrom": [[-1.844, 7.14, 5.5], [-1.844, 10.708, 5.5], [-5.413, 10.708, 5.5], [1.724, 3.571, 5.5], [-1.844, 3.571, 5.5], [-3.631, 7.139, 6.44], [-3.631, 10.708, 6.44], [3.506, 3.571, 6.44], [-0.062, 3.571, 6.44], [-0.062, 7.139, 6.44], [-3.628, 8.924, 7.374], [-3.628, 12.492, 7.374], [-0.059, 1.786, 7.374], [-0.059, 5.355, 7.374], [-0.059, 8.924, 7.374], [-1.828, 7.139, 8.092], [-1.828, 10.708, 8.092], [-5.396, 10.708, 8.092], [1.741, 3.57, 8.092], [-1.828, 3.57, 8.092], [-1.78, 8.923, 9.068], [-5.349, 8.923, 9.068], [-5.349, 12.492, 9.068], [1.788, 5.355, 9.068], [-1.78, 5.355, 9.068], [-3.569, 8.922, 10.091], [-3.569, 12.49, 10.091], [-0.0, 1.784, 10.091], [-0.0, 5.353, 10.091], [-3.569, 5.353, 10.091], [-1.774, 7.108, 10.751], [-1.786, 10.732, 10.733], [-5.334, 10.674, 10.773], [1.783, 3.564, 10.653], [-1.764, 3.611, 10.764], [-3.58, 7.154, 11.675], [-3.555, 10.659, 11.744], [-7.177, 10.656, 11.642], [0.04, 3.645, 11.697], [-0.001, 7.182, 11.714], [-3.186, 8.872, 12.665], [-3.616, 12.463, 12.669], [0.14, 1.773, 12.664], [0.37, 5.42, 12.65], [-0.089, 8.971, 12.67], [-1.465, 7.004, 13.569], [-1.711, 10.85, 13.515], [-5.128, 10.559, 13.512], [1.92, 3.568, 13.271], [-1.541, 3.733, 13.483], [-1.629, 8.93, 14.24], [-5.291, 8.918, 14.668], [1.877, 1.763, 14.184], [1.997, 5.388, 14.158], [-1.515, 5.36, 14.692], [-3.359, 8.734, 15.263], [-3.641, 12.877, 15.266], [0.144, 1.752, 15.231], [0.412, 4.979, 15.288], [0.112, 9.07, 15.255], [-3.069, 8.504, 17.308], [-0.309, 9.215, 17.29], [-1.114, 6.502, 17.31], [-5.016, 10.463, 17.302], [-2.196, 11.271, 17.298], [-7.051, 12.411, 17.316], [-4.239, 13.159, 17.266], [-5.407, 18.035, 17.316], [-6.259, 15.27, 17.297], [-1.806, 9.652, 19.508], [-2.653, 6.926, 19.525], [0.144, 7.682, 19.557], [-3.814, 11.646, 19.559], [-4.62, 8.888, 19.563], [-5.747, 13.678, 19.441], [-3.022, 14.456, 19.535], [-7.794, 15.623, 19.573], [-4.986, 16.416, 19.534], [-0.642, 10.861, 21.721], [-1.435, 8.085, 21.721], [-2.228, 5.31, 21.721], [-2.625, 12.844, 21.721], [-3.418, 10.068, 21.721], [-4.608, 14.826, 21.721], [-5.4, 12.05, 21.721], [-6.59, 16.809, 21.721], [-7.383, 14.033, 21.721], [-3.021, 8.482, 23.988], [-0.246, 9.275, 23.988], [-1.039, 6.499, 23.988], [-5.004, 10.464, 23.988], [-2.228, 11.257, 23.988], [-6.986, 12.447, 23.988], [-4.211, 13.24, 23.988], [-5.4, 17.998, 23.988], [-6.194, 15.222, 23.988]]}, "structure_relaxed_by_DFT": {"cell_angstrom": [[3.569, 3.569, 0.0], [-7.137, 10.706, 0.0], [0.0, 0.0, 29.488]], "elements": ["O", "O", "O", "O", "O", "Hf", "Hf", "Hf", "Hf", "Hf", "O", "O", "O", "O", "O", "O", "O", "O", "O", "O", "Hf", "Hf", "Hf", "Hf", "Hf", "O", "O", "O", "O", "O", "O", "O", "O", "O", "O", "Hf", "Hf", "Hf", "Hf", "Hf", "O", "O", "O", "O", "O", "O", "O", "O", "O", "O", "Hf", "Hf", "Hf", "Hf", "Hf", "O", "O", "O", "O", "O", "Pt", "Pt", "Pt", "Pt", "Pt", "Pt", "Pt", "Pt", "Pt", "Pt", "Pt", "Pt", "Pt", "Pt", "Pt", "Pt", "Pt", "Pt", "Pt", "Pt", "Pt", "Pt", "Pt", "Pt", "Pt", "Pt", "Pt", "Pt", "Pt", "Pt", "Pt", "Pt", "Pt", "Pt", "Pt", "Pt"], "positions_angstrom": [[-1.844, 7.14, 5.5], [-1.844, 10.708, 5.5], [-5.413, 10.708, 5.5], [1.724, 3.571, 5.5], [-1.844, 3.571, 5.5], [-3.631, 7.139, 6.44], [-3.631, 10.708, 6.44], [3.506, 3.571, 6.44], [-0.062, 3.571, 6.44], [-0.062, 7.139, 6.44], [-3.628, 8.924, 7.374], [-3.628, 12.492, 7.374], [-0.059, 1.786, 7.374], [-0.059, 5.355, 7.374], [-0.059, 8.924, 7.374], [-1.828, 7.139, 8.092], [-1.828, 10.708, 8.092], [-5.396, 10.708, 8.092], [1.741, 3.57, 8.092], [-1.828, 3.57, 8.092], [-1.78, 8.923, 9.068], [-5.349, 8.923, 9.068], [-5.349, 12.492, 9.068], [1.788, 5.355, 9.068], [-1.78, 5.355, 9.068], [-3.569, 8.922, 10.091], [-3.569, 12.49, 10.091], [0.0, 1.784, 10.091], [0.0, 5.353, 10.091], [-3.569, 5.353, 10.091], [-1.77, 7.097, 10.737], [-1.784, 10.739, 10.706], [-5.326, 10.673, 10.759], [1.786, 3.559, 10.631], [-1.757, 3.616, 10.742], [-3.587, 7.151, 11.673], [-3.547, 10.654, 11.756], [-7.179, 10.65, 11.637], [0.044, 3.642, 11.707], [0.005, 7.179, 11.718], [-3.12, 8.863, 12.619], [-3.558, 12.468, 12.663], [0.162, 1.759, 12.639], [0.416, 5.417, 12.614], [-0.044, 8.972, 12.649], [-1.392, 6.998, 13.562], [-1.675, 10.848, 13.476], [-5.056, 10.558, 13.494], [1.935, 3.555, 13.235], [-1.514, 3.73, 13.451], [-1.605, 8.924, 14.222], [-5.302, 8.912, 14.661], [1.899, 1.752, 14.176], [2.02, 5.384, 14.138], [-1.49, 5.349, 14.697], [-3.349, 8.71, 15.186], [-3.642, 12.993, 15.212], [0.168, 1.776, 15.19], [0.444, 4.908, 15.218], [0.132, 9.126, 15.208], [-3.034, 8.561, 17.229], [-0.284, 9.234, 17.236], [-1.095, 6.535, 17.252], [-4.979, 10.504, 17.242], [-2.147, 11.302, 17.219], [-7.019, 12.446, 17.262], [-4.194, 13.189, 17.231], [-5.363, 18.072, 17.254], [-6.222, 15.35, 17.245], [-1.826, 9.644, 19.44], [-2.674, 6.914, 19.452], [0.141, 7.685, 19.476], [-3.798, 11.65, 19.477], [-4.612, 8.893, 19.483], [-5.768, 13.658, 19.4], [-3.03, 14.44, 19.462], [-7.786, 15.637, 19.497], [-4.998, 16.412, 19.466], [-0.664, 10.844, 21.622], [-1.456, 8.068, 21.622], [-2.25, 5.293, 21.622], [-2.646, 12.827, 21.622], [-3.439, 10.051, 21.622], [-4.629, 14.809, 21.622], [-5.422, 12.034, 21.622], [-6.611, 16.792, 21.622], [-7.404, 14.016, 21.622], [-3.042, 8.465, 23.888], [-0.267, 9.258, 23.888], [-1.06, 6.482, 23.888], [-5.025, 10.448, 23.888], [-2.25, 11.241, 23.888], [-7.008, 12.43, 23.888], [-4.232, 13.223, 23.888], [-5.422, 17.981, 23.888], [-6.215, 15.206, 23.888]]}, "run_times": ["search of a film's placings with PET-MAD (96 atoms): 123 s on 16 vCPUs (AMD EPYC).", "r²SCAN+rVV10 relaxation of a slab, 5 runs (36 to 96 atoms): 44 to 397 s each on 16 vCPUs (AMD EPYC, Intel Xeon).", "r²SCAN+rVV10 levels of a slab (96 atoms): 97 s on 16 vCPUs (Intel Xeon)."]}